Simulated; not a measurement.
{"fragment": "Al(N(CH3)2)2(acac)", "formula": "AlC9H19N2O2", "abbreviations": {"acac": "acetylacetonate, C5H7O2"}, "face": "RuAl(110)", "about": "Part of a network of reactions for the thermal atomic layer deposition of RuAl on itself. The slab was cut from the crystal at rev-vdW-DF2's lattice (a = 2.993 Å), and is 6.3 Å thick, with its lowest 50% of atoms held and Al and Ru outermost. In rev-vdW-DF2 its surface energy is 42% above that of the lowest face that was tried, (100), at chemical potentials midway between those of the film's equilibria with its two neighbouring solids. In rev-vdW-DF2's tests of this slab with Cl, CO and an adatom, a finer k-mesh than the energies' moved an energy of adsorption by up to 0.007 eV (0.4%), a wider cell (where the site was the same) by 0.01 eV (0.6%), and more held layers by 0.05 eV (2.7%), where the percentages are of those energies' mean size. The clean slab has no moment in rev-vdW-DF2, but r²SCAN+rVV10 has a magnetic state that is 1 meV an atom lower, which isn't used.", "method": "Plane-wave PAW DFT. rev-vdW-DF2 made the structures and vibrations, from starts that learned potentials proposed, and r²SCAN+rVV10, optB88-vdW and RPBE are single points on those structures. optB88-vdW is close kin to rev-vdW-DF2, so their agreement shows little, and RPBE has no dispersion, so it binds large fragments too weakly. A star marks what is adsorbed. Each fragment is alone in its cell on a clean face, where a film that grows is crowded and rough. Energies are electronic, with no zero-point energy unless they say so. The slab is Al56Ru56, with its lowest 56 atoms held, in a cell of 1.77 nm² by 25 Å, with a dipole correction. Its k-mesh is 2×2 shifted for structures and 3×3 shifted for energies, which are extrapolated from a Gaussian smearing of 0.2 eV. Each energy had a search for lower electronic states. rev-vdW-DF2's also tested for a magnet, and the other methods have spin only where it found one. Free molecules and solids were relaxed in rev-vdW-DF2 too, in cells and meshes of their own, and each method has one cutoff for them and the slab. Atoms count as bonded within 1.22 times the sum of their covalent radii plus 0.1 Å, and hollows of different stacking aren't told apart. Wavenumbers are with the slab held still, so by the reduced mass the stretch of a bond to one of its atoms is too low, by up to about half where that atom is much the lighter.", "search": "The learned potential PET-MAD relaxed 112 starts, which were made by docking it at random sites. It then tried 96 changes to the lowest. Another learned potential relaxed 144 more starts. DFT relaxed 4 of the proposed structures.", "known_errors": ["Against 9 binding energies of H, O and small molecules on Ru, Rh and Ir, derived from measurements, the mean absolute error was 0.33 eV (29% of the mean size) in rev-vdW-DF2, 0.49 (43%) in r²SCAN+rVV10, 0.33 (29%) in optB88-vdW and 0.29 (25%) in RPBE. In rev-vdW-DF2, all of them were too strong. RPBE's error is mostly that of NH₃ and two alkanes, which it binds too weakly or not at all. In rev-vdW-DF2, 7 differences between them of over 0.2 eV (0.61 on average) were 25% off, and 100% had the right sign. So rev-vdW-DF2 missed our pass mark (0.2 eV and 25%, with differences under 50% off and 85% right in sign). Trends between faces are barely tested. No measured case had a halogen, a precursor or a large ligand, or was on Mo or a compound.", "In all 26 whole reactions that were checked against tabulated enthalpies (of metal halides, carbonyls and RuO₄), all four methods put the way from the gaseous precursor to the film too far uphill, by a mean 1.6 to 1.9 eV a molecule (47% to 57% of the mean size). Their spread doesn't show this error, and how it's shared among the steps is unknown.", "A random 75 early fragments were searched again, about three times as hard and from another seed. In rev-vdW-DF2 that found a state over 0.1 eV lower (3% of a mean formation energy) in 6 of them, by at most 0.8 eV. The larger ones among them had had about 50 to 65 starts on PET-MAD, where later ones have 112."], "first_starts_that_became_something_else_on_PET-MAD": {"Al(CH3C(O)CC(CH3)O)(N(CH3)2)2* + H*": 6, "Al(N(CH3)2)(acac)* + N(CH3)2*": 6, "AlH(CH3C(O)CC(CH3)O)(N(CH3)2)2*": 2, "Al(CH3C(O)CHC(CH2)O)(N(CH3)2)2* + H*": 1}, "adsorption_energy_eV": {"reaction": "Al(N(CH3)2)2(acac)(g) → Al(N(CH3)2)2(acac)*", "rev-vdW-DF2": -2.96, "r²SCAN+rVV10": -3.36, "optB88-vdW": -2.88, "RPBE": 0.15, "range": "3.51 eV, 150% of their mean size (0.48 eV without RPBE)", "signs": "differ, but only by RPBE's"}, "formation_energy_eV": {"reaction": "Al(solid) + 9 CH4(g) + 2 H2O(g) + 2 NH3(g) → Al(N(CH3)2)2(acac)* + 13.5 H2(g)", "rev-vdW-DF2": 3.84, "r²SCAN+rVV10": 4.53, "optB88-vdW": 3.45, "RPBE": 9.02, "range": "5.57 eV, 107% of their mean size (1.08 eV without RPBE)", "signs": "agree"}, "desorption": {"about": "Whole, by detailed balance with an ideal gas, assuming that every collision sticks with no barrier, on 15 sites a nm². It may react sooner. The adsorbate's atoms vibrate harmonically on a rigid slab, with imaginary modes and those under 50 cm⁻¹ raised to that, which understates the entropy of what is loosely bound.", "°C": [200, 300, 400], "rev-vdW-DF2_zero_point_change_on_adsorbing_eV": 0.01, "free_energy_of_adsorption_at_10_Pa_eV": {"rev-vdW-DF2": [-1.17, -0.79, -0.41], "r²SCAN+rVV10": [-1.56, -1.19, -0.81], "optB88-vdW": [-1.08, -0.7, -0.33]}, "log10_rate_constant_per_s": {"rev-vdW-DF2": [-8.7, -3.2, 0.6], "r²SCAN+rVV10": [-12.9, -6.7, -2.4], "optB88-vdW": [-7.8, -2.5, 1.2], "range": [5.1, 4.2, 3.6]}, "unbound_at_this_structure_or_too_weakly_bound_for_a_rate_in": ["RPBE"]}, "in_rev-vdW-DF2": {"bonded": "Al to 1 Al and 2 Ru; C to 1 Ru (×3); O to 1 Al and 1 Ru; N to 1 Ru (×2)", "bonds_to_the_slab_Å": {"Al1–Ru(s)": [2.52, 2.71], "Al1–Al(s)": [2.7], "C6–Ru(s)": [2.19], "O7–Al(s)": [1.92], "O7–Ru(s)": [2.21], "C8–Ru(s)": [2.19], "C10–Ru(s)": [2.35], "N20–Ru(s)": [2.34], "N29–Ru(s)": [2.3]}, "own_bonds_Å": {"C2–C6": 1.51, "C6–O7": 1.37, "C6–C8": 1.48, "C8–C10": 1.44, "C10–C11": 1.52, "Al1–O15": 1.77, "C10–O15": 1.37, "Al1–N20": 1.89, "C16–N20": 1.47, "N20–C21": 1.47, "Al1–N29": 1.89, "C25–N29": 1.47, "N29–C30": 1.48}, "bader_charge_e": -0.7, "bader_charges_e": {"Al1": 2.27, "C2": 0.03, "C6": 0.46, "O7": -1.24, "C8": -0.12, "C10": 0.51, "C11": 0.03, "O15": -1.36, "C16": 0.31, "N20": -1.28, "C21": 0.3, "C25": 0.32, "N29": -1.29, "C30": 0.31}, "work_function_eV": {"clean": 4.91, "with_it": 4.06}, "d_band_centre_of_the_bonded_atoms_when_clean_eV": -0.83, "largest_move_of_a_slab_atom_Å": 0.27, "wavenumbers_cm-1": "76 81 94 112 129 143 146 148 156 163 172 192 202 216 226 231 235 262 267 277 291 297 309 325 335 343 359 374 403 423 436 443 476 517 551 593 605 616 804 842 893 919 926 948 981 994 999 1013 1015 1068 1075 1102 1103 1108 1123 1126 1150 1206 1208 1232 1266 1337 1345 1378 1380 1384 1389 1401 1406 1410 1416 1416 1418 1422 1428 1432 1436 1439 1446 1452 2729 2809 2859 2871 2875 2897 2901 2906 2914 2924 2931 2987 2994 3007 3021 3023 3032 3035 3099", "poses_and_their_eV_above_it_on_the_structures_mesh": [["Al to 1 Al and 2 Ru; C to 1 Ru (×3); O to 1 Al and 1 Ru; N to 1 Ru (×2)", 0.0], ["Al to 1 Al; C to 1 Ru (×3); O to 1 Al (×2); C to 1 Al and 1 Ru; H to 1 Ru; N to 1 Ru", 0.05], ["Al to 1 Al; C to 1 Ru (×3); O to 1 Al (×2); N to 1 Ru", 0.12], ["Al to 1 Al; C to 1 Ru (×3); O to 1 Al; O to 1 Ru; N to 1 Ru", 0.27]], "structure_Å": "Al1 0.00 0.00 2.13; C2 -1.22 -5.42 3.21; H3 -1.31 -4.81 4.14; H4 -2.21 -5.85 2.98; H5 -0.51 -6.23 3.41; C6 -0.74 -4.54 2.09; O7 -1.70 -3.72 1.56; C8 0.66 -4.06 2.14; H9 1.32 -4.84 2.53; C10 1.20 -2.73 2.28; C11 2.62 -2.62 2.82; H12 3.15 -3.58 2.80; H13 2.58 -2.24 3.86; H14 3.23 -1.88 2.24; O15 0.43 -1.65 2.62; C16 -2.53 1.31 2.91; H17 -2.12 2.22 2.45; H18 -2.43 1.39 4.01; H19 -3.61 1.29 2.67; N20 -1.86 0.10 2.42; C21 -2.56 -1.05 3.02; H22 -2.00 -1.98 2.87; H23 -3.57 -1.17 2.56; H24 -2.70 -0.89 4.11; C25 0.64 2.69 3.19; H26 0.50 2.52 4.27; H27 -0.30 3.03 2.75; H28 1.38 3.50 3.06; N29 1.13 1.46 2.53; C30 2.43 1.14 3.14; H31 3.16 1.95 2.94; H32 2.84 0.21 2.72; H33 2.33 1.02 4.23; Al(s) 1.08 -0.99 -0.14; Ru(s) 1.13 1.57 0.23; Ru(s) -1.51 -0.11 0.12; Ru(s) -1.24 -5.31 0.10; Al(s) -1.33 -2.64 0.03; Ru(s) 1.20 -3.56 0.08"}, "run_times": ["a search for a fragment's poses with the learned potential PET-MAD (145 atoms): 1,764 s on 16 vCPUs (Intel Xeon).", "relaxations with a learned potential, and not DFT (145 atoms): 38 s on one shared H100.", "rev-vdW-DF2 relaxation of a slab, 5 runs (112 to 145 atoms): 59 to 533 s each on 16 vCPUs (AMD EPYC, Intel Xeon).", "rev-vdW-DF2 single point on a slab, with a search for lower electronic states, 4 runs (112 to 145 atoms): 43 to 1,091 s each on 16 vCPUs (AMD EPYC, Intel Xeon).", "r²SCAN+rVV10 single point on a slab, with a search for lower electronic states, 2 runs (112 to 145 atoms): 177 to 436 s each on 16 vCPUs (AMD EPYC).", "optB88-vdW single point on a slab, with a search for lower electronic states, 2 runs (112 to 145 atoms): 107 to 302 s each on 16 vCPUs (AMD EPYC, Intel Xeon).", "RPBE single point on a slab, with a search for lower electronic states, 2 runs (112 to 145 atoms): 69 to 136 s each on 16 vCPUs (AMD EPYC, Intel Xeon).", "rev-vdW-DF2 force constants of an adsorbate by finite differences in the DFT code, 6 runs (145 atoms): 1,022 to 3,039 s each on 16 vCPUs (AMD EPYC, Intel Xeon)."]}